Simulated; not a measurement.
{"formula": "Ca2CuZn2P3", "space_group": "P6_3/mmc", "property": "doping limits", "method": {"name": "r²SCAN supercells of the charged native defects, at one k-point, corrected for their size, and set against HSE06's band edges", "program": "VASP 6.6.1, with our DFT code for the band edges and the permittivity, and pydefect 0.10.1 for the correction", "known_error": "Where two crystals' limits differed by 0.75 eV or more, the one with the lower value had reached the higher measured carrier density in 26 of 26 p-type pairs, mostly against three oxides, and 36 of 47 n-type ones, and in wide gaps the limits can be too hopeful by 0.7 eV or more."}, "notes": ["The limits are from vacancies of Ca, Cu, Zn and P; interstitial Ca, Cu, Zn and P; the antisites P on Ca, P on Cu, P on Zn, Ca on P, Ca on Cu, Cu on P, Zn on P, Zn on Cu, Cu on Ca and Cu on Zn. Net charges are in brackets, with any spin. With its electrons paired, each is taken at its usual charges, or, if it has none, at growing charges of both signs, up to one that is too great for it, and beyond 4 only as far as its ions' full charges lead. Unpaired electrons are tried where one of those states has a level for them. A listed state needn't be the defect's stable one anywhere in the gap, and at a high charge may include carriers that the host traps beside it. The supercell has 112 atoms, and its images lie 10.6 Å apart. There, at one mean-value k-point, away from Γ, VASP relaxed 144 defect structures with PBEsol, and then, with r²SCAN, each defect's best at each charge that it held. A relaxation stops, often at its first step in the second functional, once it is predicted to gain under 4 meV more in the first or 8 meV in the second, and that gain is counted. One that runs out of steps may have up to 50 meV left. The size correction (after Kumagai and Oba) uses a static permittivity of 16 to 20 by axis.", "A limit is the Fermi level at which the first of these native defects costs nothing, and says nothing of whether a dopant dissolves or is shallow."], "caution": "The crystal's structure or ground state is in some doubt; see the notes after the results.", "values": {"host_band_gap_eV": 0.88, "p_type_limit_above_valence_band_eV": -0.65, "n_type_limit_below_conduction_band_eV": 0.39, "growth_for_these_limits": "the best for each doping"}, "structure": {"cell": {"a": 4.015, "c": 21.465}, "sites": [["Ca", "4e", 0, 0, 0.1586], ["Cu", "2c", "1/3", "2/3", 0.25], ["Zn", "4f", "1/3", "2/3", 0.5424], ["P", "2d", "1/3", "2/3", 0.75], ["P", "4f", "1/3", "2/3", 0.0749]], "relaxed_in": "r²SCAN", "starting_structure": "a measured one from the Crystallography Open Database"}, "ground_state": {"method": "r²SCAN", "program": "our DFT code", "energy_above_hull_meV_per_atom": 0, "magnetic_order": "none"}, "notes_on_the_results": {"notes": ["Aligned by the mean electrostatic potential, HSE06's valence-band top lies 0.30 eV below r²SCAN's, and its conduction-band bottom 0.14 eV above r²SCAN's, whose gap is 0.44 eV with the supercell's settings. The chemical potentials are bounded by the crystal's competing phases, calculated in our DFT code with r²SCAN at 0 K. Any lower form of its own formula is ignored.", "p-type limit: −0.65 eV, counted from the valence-band top into the gap, and so inside the band. Only with the Fermi level there would Zn on Cu (+) cost nothing. This is in the growth that favours p-type doping most, with chemical potentials, counted from the elements at 0 K, of −2.63 eV for Ca, −0.12 eV for Cu, −0.57 eV for Zn and −0.25 eV for P, in equilibrium with solid Ca₃Cu₂Zn₂P₄ from the Materials Project, solid CaCu₄P₂ from the Materials Project and solid Ca₂Cu₃P₄ from OQMD. The limit depends on how stable solid Ca₂Cu₃P₄ really is, for which only a predicted structure was used.", "In that growth, with the Fermi level at the valence-band top, the formation energies, in the order in which the donors would pin it, are 0.65 eV for Zn on Cu (+), 2.00 eV for P on Cu (2+), 4.29 eV for Zn on P (3+), 3.19 eV for interstitial Zn (2+), 1.69 eV for P on Cu (+, spin 1/2), 3.45 eV for interstitial Ca (2+), 3.48 eV for Cu on P (2+), 1.74 eV for interstitial Cu (+), 3.86 eV for Zn on P (2+, spin 1/2), 7.28 eV for Ca on P (3+), 2.59 eV for the P vacancy (+), 2.64 eV for P on Zn (+), 2.74 eV for P on Ca (+), 3.13 eV for interstitial Zn (+, spin 1/2), 6.48 eV for Ca on P (2+, spin 1/2), 3.44 eV for interstitial P (+), 3.45 eV for Cu on P (+, spin 1/2), 3.75 eV for Zn on P (+), 3.97 eV for interstitial Ca (+, spin 1/2), 4.16 eV for Ca on Cu (+) and 6.65 eV for Ca on P (+). Where a defect costs more at a greater charge, by these energies it never takes that charge with the Fermi level in the gap. Zn on Cu (+) has 3 P at 2.33 to 2.36 Å, where Cu had 3 P at 2.32 Å.", "n-type limit: 0.39 eV, counted from the conduction-band bottom into the gap. With the Fermi level there, Cu on Zn (−) costs nothing. This is in the growth that favours n-type doping most, with chemical potentials, counted from the elements at 0 K, of −1.66 eV for Ca, −0.17 eV for Cu, −0.10 eV for Zn and −1.18 eV for P, in equilibrium with solid CaZn₂P₂ from the Materials Project, solid Cu₅Zn₈ from the Materials Project and solid Ca₂ZnP₂ (structure by analogy). The limit depends on how stable solid Ca₂ZnP₂ really is, for which only a predicted structure was used.", "In that growth, with the Fermi level at the conduction-band bottom, the formation energies, in the order in which the acceptors would pin it, are −0.39 eV for Cu on Zn (−), −0.36 eV for the Cu vacancy (−), −0.28 eV for the Zn vacancy (2−), 0.32 eV for the Ca vacancy (2−), 1.35 eV for Zn on P (3−), 2.27 eV for Cu on P (4−), 1.90 eV for Cu on P (3−, spin 1/2), 1.39 eV for Zn on P (2−, spin 1/2), 2.29 eV for P on Ca (3−), 1.86 eV for Cu on P (2−), 1.29 eV for the Ca vacancy (−, spin 1/2), 2.80 eV for P on Ca (2−, spin 1/2), 1.41 eV for Cu on Ca (−), 4.53 eV for interstitial P (3−), 1.73 eV for Zn on P (−, spin 1), 2.05 eV for Cu on P (−, spin 1/2), 2.06 eV for the P vacancy (−), 2.24 eV for interstitial P (−), 6.19 eV for Ca on P (2−, spin 1/2), 3.58 eV for P on Ca (−) and 5.11 eV for Ca on P (−). Where a defect costs more at a greater charge, by these energies it never takes that charge with the Fermi level in the gap. Cu on Zn (−) has 4 P at 2.38 to 2.54 Å and 3 Zn at 2.83 to 2.87 Å, where Zn had 4 P at 2.42 to 2.52 Å and 3 Zn at 2.95 Å.", "The P vacancy (3+), the P vacancy (2+), interstitial P (3+), interstitial P (2+), P on Ca (3+), P on Ca (2+), P on Cu (4+), P on Cu (3+), P on Zn (3+), P on Zn (2+), Ca on P (5+), Ca on P (4+), Cu on P (4+), Cu on P (3+), Zn on P (5+) and Zn on P (4+) are left out, since each doesn't hold that charge here, and takes electrons from the valence band or from distant atoms. The P vacancy (3−), the P vacancy (2−), interstitial P (2−), P on Ca (5−), P on Ca (4−) and Ca on P (3−) are left out, since each doesn't hold that charge here, and gives electrons to the conduction band or to distant atoms. Whether a defect holds a charge was tested only in PBEsol or r²SCAN, so a state that is left out might be held with the Fermi level between r²SCAN's band edge and HSE06's. The p-type limit lies beyond r²SCAN's own band edge, so such a state could pin the Fermi level sooner. A hole or an electron in a wide orbital that is made of a band's own states is taken to move with that band's edge from r²SCAN to HSE06. The formation energies above include that change, which is 0.14 eV for interstitial Ca (+, spin 1/2), 0.60 eV for Ca on P (3+), 0.30 eV for the Ca vacancy (−, spin 1/2), 0.28 eV for Ca on P (−) and 0.14 eV for Ca on P (2−, spin 1/2).", "The remaining notes are on the crystal's structure and ground state.", "In r²SCAN, a gap as narrow as this crystal's is often half the real one, or less."]}, "run_times": {"this_property": ["Our DFT code, r²SCAN single point (16 atoms, 72 k-points): 12 s on 4 vCPUs (AMD EPYC).", "Our DFT code, HSE06 single point with band energies (16 atoms, 98 k-points, bands at 1 k-point): 2.2 min on 16 vCPUs (AMD EPYC).", "Our DFT code, r²SCAN single point with band energies (16 atoms, 98 k-points, bands at 4 k-points): 12 s on 4 vCPUs (AMD EPYC).", "Our DFT code, r²SCAN DFPT Γ-point phonons, permittivity and Born charges with their ground state (16 atoms, 162 k-points, further k-points of its own for the field's response): 1.8 min on 16 vCPUs (AMD EPYC).", "pydefect, finite-size charge corrections, 190 runs: 2 to 5 s each on 4 vCPUs, summing to 9.1 min.", "Its runs, timed or not, include those on the perfect crystal, and any on an element, but not those behind its hull of competing phases."]}}